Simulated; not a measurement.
{"formula": "La2N2Te", "space_group": "C2/c", "property": "pair of antisites", "of": {"defect": "La and Te on each other's sites", "charge": 0}, "method": {"name": "r²SCAN supercell, relaxed in a fixed cell", "program": "dft", "known_error": "It wasn't checked against measurement; in seven tests a larger cell changed it by up to 0.34 eV, and may change it by more where the two atoms aren't neighbours or leave their sites."}, "notes": ["Only the neutral defect was calculated, though in a crystal with a gap a charged one may cost less.", "The values leave out spin–orbit coupling."], "caution": "The crystal's structure or ground state is in some doubt; see the notes after the results.", "values": {"energy_to_exchange_two_nearby_atoms_eV": null}, "structure": {"cell": {"a": 14.881, "b": 4.364, "c": 6.896, "beta": 100.18}, "sites": [["La", "8f", 0.1545, 0.2212, 0.1512], ["N", "8f", 0.2258, 0.3705, 0.5306], ["Te", "4e", 0, 0.7253, 0.25]], "relaxed_in": "r²SCAN", "starting_structure": "a calculated one from the Alexandria database"}, "ground_state": {"method": "r²SCAN", "program": "dft", "energy_above_hull_meV_per_atom": 32, "magnetic_order": "none"}, "notes_on_the_results": {"notes": ["Its energy isn't settled. It moves atoms over 5.1 Å away by up to 0.6 Å, so the whole supercell is changing its structure. In a supercell of 60 atoms that repeats every 11.3 Å, the calculation gave 5.98 eV for the exchange of La–Te (3.34 Å). A lone swap's energy in this crystal may be very different, so nothing here counts as a value. A learned potential (PET-OMat) gave DFT its first guess.", "The remaining notes are on the crystal's structure and ground state.", "Without spin–orbit coupling, a narrow gap in r²SCAN of a compound of Sb, Te, Hg or Tl can be too wide as well as too narrow."]}, "run_times": {"this_property": ["The learned potential PET-OMat, relaxations of a supercell with an antisite pair (60 atoms, 3 defect positions): 45 s on 16 vCPUs (AMD EPYC).", "r²SCAN relaxation in a fixed cell, 4 runs (60 atoms, 9 k-points): from 9.7 min (8 steps) to 18 min (14 steps) on 16 vCPUs, summing to 53 min.", "r²SCAN single point, 7 runs (60 atoms): from 3.8 min (32 k-points) to 7.8 min (9 k-points, spin-polarised) on 16 vCPUs, summing to 34 min.", "r²SCAN single point (10 atoms, 54 k-points): 27 s on 4 vCPUs (Intel Xeon).", "Together these used 23 vCPU-hours.", "Its runs, timed or not, include those on the perfect crystal."]}}